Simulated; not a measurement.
{"formula": "SrRhPtGe2", "space_group": "I-4m2", "property": "relaxed structure and formation energy", "method": {"name": "r²SCAN", "program": "dft", "known_error": "On alloys and other crystals with few anions or none in our tests, it missed measured formation enthalpies by 0.05 eV per atom and volumes by 1.5% on average. Its competing phases and elements may have used any of our builds. Put on one zero, their energies agreed within 0.13 meV per atom in nine of ten, but about one magnetic run in fifty ended in another state."}, "notes": ["A learned potential took the relaxation's first steps, and DFT finished it. No distortion of lower symmetry was looked for, except any that an order of spins or orbitals brings, so the crystal may be unstable against one.", "The values with spin–orbit coupling rest on a further run, with no atom moved. All the others leave it out.", "The hull is built from a list of measured and predicted phases of these elements, in the same method. Most of those were relaxed by a learned potential and then loosely by DFT, which in a few left the potential's cell as it was.", "In our tests the cohesive energies of 22 transition metals missed by 0.4 eV per atom on average, and a compound carries its elements' errors in proportion.", "The states at the Fermi level are averaged over about 0.1 eV.", "The formation energy is relative to fcc Sr (ferromagnetic in r²SCAN, unlike the real metal; the moments lower that metal by about 8 meV per Sr atom), fcc Rh, fcc Pt and diamond Ge."], "caution": "Some of these results are doubtful; see the notes after them.", "structure": {"cell": {"a": 4.218, "c": 10.843}, "sites": [["Sr", "2a", 0, 0, 0], ["Rh", "2c", 0, 0.5, 0.25], ["Pt", "2d", 0, 0.5, 0.75], ["Ge", "4e", 0, 0, 0.3725]], "relaxed_in": "r²SCAN", "before_relaxation": {"source": "a calculated one from the Alexandria database", "space_group": "I-4m2", "cell": {"a": 4.27, "c": 10.824}, "sites": [["Sr", "2a", 0, 0, 0], ["Rh", "2c", 0, 0.5, 0.25], ["Pt", "2d", 0, 0.5, 0.75], ["Ge", "4e", 0, 0, 0.3732]]}}, "values": {"formation_energy_eV_per_atom": -0.802, "energy_above_hull_meV_per_atom": 52, "cohesive_energy_eV_per_atom": 4.94, "band_gap_eV": 0.0, "states_at_fermi_level_per_eV_per_atom": 0.69, "unenhanced_sommerfeld_coefficient_mJ_per_K2_per_mol_of_atoms": 1.62, "density_g_per_cm3": 9.14, "volume_Å3_per_atom": 19.29, "magnetic_order": "none", "formation_energy_with_spin_orbit_eV_per_atom": -0.792, "band_gap_with_spin_orbit_eV": 0.0, "states_at_fermi_level_with_spin_orbit_per_eV_per_atom": 0.66, "dimensions_of_bonding": 3, "is_polar": false, "nearest_neighbours_Å": {"Pt–Ge": 2.49, "Rh–Ge": 2.49, "Sr–Ge": 3.29}, "neighbours": {"Sr": "8 Ge at 3.29 Å, 4 Rh at 3.43 Å and 4 Pt at 3.43 Å", "Rh": "4 Ge at 2.49 Å, 4 Pt at 2.98 Å and 4 Sr at 3.43 Å", "Pt": "4 Ge at 2.49 Å, 4 Rh at 2.98 Å and 4 Sr at 3.43 Å", "Ge": "2 Rh at 2.49 Å, 2 Pt at 2.49 Å, 1 Ge at 2.77 Å and 4 Sr at 3.29 Å"}, "lowest_mixture_of_other_formulas": [{"formula": "SrPt2Ge2", "space_group": "P2_1/c", "share_of_atoms": 0.5, "formation_energy_eV_per_atom": -0.858, "structure_is_by_analogy": true}, {"formula": "SrRh2Ge2", "space_group": "I4/mmm", "share_of_atoms": 0.5, "formation_energy_eV_per_atom": -0.85, "structure_is_from": "the Materials Project"}], "energy_above_that_mixture_meV_per_atom": 52}, "notes_on_the_results": {"notes": ["In a separate calculation of its elastic constants at 0 K, a strain lowered the structure's energy, so it came out mechanically unstable. These values are for it undistorted.", "Another structure of this formula, one built by analogy with a form of SrRhPtSn₂, in space group P4/nmm, lies 46 meV per atom below the crystal. That structure has a formation energy of −0.847 eV per atom and 19.1 Å³ per atom, and is listed with 10 atoms in its primitive cell. On its own mesh of k-points, that structure's gap is zero in r²SCAN.", "No lower state came from starting with parallel or opposed spins. The first, coarse run had moments, which died in the relaxation."]}, "run_times": {"relaxation_and_ground_state": ["The learned potential PET-MAD, first guess at the structure, which DFT may not use (5 atoms): 19 s on 4 vCPUs (AMD EPYC).", "r²SCAN single point, 10 runs: from 8 s (5 atoms, 400 k-points, light settings) to 64 s (10 atoms, 200 k-points, spin-polarised, light settings) on 4 vCPUs (Intel Xeon), summing to 4.0 min.", "r²SCAN single point (10 atoms, 288 k-points, spin-polarised, light settings): 28 s on 16 vCPUs (Intel Xeon).", "r²SCAN relaxation, 3 runs (5 atoms): from 27 s (864 k-points, 5 steps) to 50 s (400 k-points, spin-polarised, 7 steps) on 4 vCPUs (Intel Xeon), summing to 2.0 min.", "r²SCAN single point with band energies (5 atoms, 512 k-points, bands at 187 k-points): 20 s on 4 vCPUs (Intel Xeon).", "r²SCAN single point with density of states (5 atoms, 243 k-points, 1,944-point k-mesh for the density of states): 14 s on 4 vCPUs (Intel Xeon).", "r²SCAN+SOC single point with density of states (5 atoms, 243 k-points, 1,944-point k-mesh for the density of states): 14 s on 16 vCPUs (AMD EPYC).", "Together these used 39 vCPU-minutes."]}}